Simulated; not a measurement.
{"formula": "Rb4Pa3NpS12", "space_group": "Im-3m", "property": "effective masses", "method": {"name": "r²SCAN+rVV10 without spin–orbit coupling or phonons, as the bare bands' conductivity masses, averaged over each edge's carriers at 300 K", "program": "The DFT code and BoltzTraP2 26.3.1", "known_error": "We have no test on magnets or on f bands, whose masses depend strongly on the functional."}, "notes": ["The distance to the next band is the least at one k-point, among the states within 0.1 eV of the edge.", "The masses are averaged over magnetic domains.", "A density-of-states mass is that of one band with both spins which would hold as many carriers.", "The moments are held in their order, which a real crystal may have lost at 300 K. Another order, even of nearly the same energy, can halve or double a heavy mass.", "The calculated cell is nearly 8 copies of a smaller one. That folds the bands, so the next band can be the same one, brought from another wavevector.", "In reality an actinide's 5f bands are much changed by spin–orbit coupling and by correlation, which are left out, so the figures for any edge that is made of them are only a rough guide.", "The remaining notes are on the crystal's structure and ground state.", "Few compounds of Pa have been made, so a missing competing phase is likelier than usual.", "A partly filled 5f shell has several states in r²SCAN, and a calculation can end in one that is up to 0.1 eV per atom above the lowest, with another gap and another ranking of the magnetic orders.", "The ground state's moments on neptunium are the spins alone, without the orbital moments that spin–orbit coupling brings. The real moments on neptunium, and their order, may be quite different, or they may vanish.", "r²SCAN puts the filled 5f levels of neptunium too high and the empty ones too low, so the real gap may be much wider than r²SCAN's.", "The ground state's band edges weren't searched for again with spin–orbit coupling, so its gap with that may be too wide. The ground state's two gaps alone don't show whether spin–orbit coupling has inverted the bands.", "With spin–orbit coupling a gap in r²SCAN+rVV10 is usually too narrow, unless the bands are inverted, so it needn't be nearer the real one than the gap without.", "r²SCAN+rVV10 can choose the wrong magnetic order, or give one to a crystal that really has none."], "caution": "Some of these results are doubtful; see the notes after them.", "structure": {"cell": {"a": 10.447}, "sites": [["Rb", "8c", 0.25, 0.25, 0.25], ["Pa", "6b", 0, 0.5, 0.5], ["Np", "2a", 0, 0, 0], ["S", "12d", 0.25, 0, 0.5], ["S", "12e", 0.2489, 0, 0]], "relaxed_in": "r²SCAN+rVV10", "starting_structure": "a calculated one from the Alexandria database"}, "values": {"electron_mass_mₑ": 1.6, "electron_density_of_states_mass_mₑ": 3.3, "effective_density_of_conduction_states_at_300_K_per_cm3": 1.5e+20, "distance_to_the_next_conduction_band_of_its_spin_eV": 0.05, "distance_to_the_conduction_bottom_of_the_other_spin_eV": 0.57, "hole_mass_mₑ": 1.4, "hole_density_of_states_mass_mₑ": 3.6, "effective_density_of_valence_states_at_300_K_per_cm3": 1.7e+20, "distance_to_the_next_valence_band_of_its_spin_eV": 0.0, "distance_to_the_valence_top_of_the_other_spin_eV": 0.03}, "ground_state": {"method": "r²SCAN+rVV10", "program": "dft", "energy_above_hull_meV_per_atom": 33, "magnetic_order": "ferrimagnetic", "kind_of_order_is_decided_in_this_method": false}, "notes_on_the_results": {"notes": ["Three bands of one spin meet at the valence top, to within 5 meV.", "HSE06 leaves no gap, so the real crystal may be a semimetal without these band edges.", "The remaining notes are on the crystal's structure and ground state.", "The magnetic order is undecided, since the states that were compared may fill their orbitals differently.", "A distortion to a lower symmetry shifts atoms by up to 0.10 Å, which is averaged out in the structure that is given."]}, "run_times": {"this_property": ["r²SCAN+rVV10 single point with band energies, 9 runs (40 atoms, 32 k-points, spin-polarised): from 3.1 min (bands at 1 k-point) to 13 min (bands at 258 k-points) on 16 vCPUs, summing to 71 min.", "BoltzTraP2, band interpolation and Boltzmann transport (40 atoms, 20 bands, 638 irreducible k-points): 9 s on 4 vCPUs (AMD EPYC).", "Together these used 19 vCPU-hours."]}}